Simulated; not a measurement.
{"formula": "SrCaCoN2", "space_group": "C2/m", "property": "band gap and magnetic moments under pressure", "method": {"name": "r²SCAN, from cells of slightly less and more volume with the shape and atoms relaxed, at 0 K", "program": "dft", "known_error": "In our tests of r²SCAN on nine mostly stiff crystals without moments, the gap's dE/d ln V was on average 1.0 eV from the measured one and its dE/dP 7 meV per GPa, though a soft crystal's error per GPa can be many times that, and those tests say nothing of a magnet's slopes."}, "notes": ["The remaining notes are on the crystal's structure and ground state.", "r²SCAN can choose the wrong magnetic order, or give one to a crystal that really has none."], "caution": "Some of these results are doubtful; see the notes after them.", "values": {"gap_slope_with_pressure_meV_per_GPa": -26.9, "gap_slope_with_log_volume_eV": 0.97, "least_direct_gap_slope_with_log_volume_eV": null, "log_moment_slope_with_log_volume": -0.06, "hydrostatic_bulk_modulus_GPa": 35.9}, "structure": {"cell": {"a": 11.539, "b": 4.99, "c": 7.439, "beta": 127}, "sites": [["Sr", "4i", 0.0669, 0, 0.2934], ["Ca", "4i", 0.3186, 0, 0.9399], ["Co", "4i", 0.3713, 0, 0.3739], ["N", "4i", 0.1915, 0, 0.1033], ["N", "4i", 0.4777, 0, 0.6769]], "relaxed_in": "r²SCAN", "starting_structure": "a calculated one, made by putting other elements into a structure from the Materials Project or the Crystallography Open Database and relaxing it with the learned potential PET-OMat"}, "ground_state": {"method": "r²SCAN", "program": "dft", "energy_above_hull_meV_per_atom": 42, "band_gap_eV": 0.57, "magnetic_order": "antiferromagnetic"}, "notes_on_the_results": {"notes": ["With 2% less and more volume (steps of 0.02 in ln V), and the shape and atoms relaxed, in the same magnetic order, the pressure changes by +0.61 and −0.83 GPa, which is a bulk modulus of 35.9 GPa. Each 1% of volume changes a by 0.87%, b by −0.28% and c by 1.13%, and the angles too.", "The r²SCAN gap changes by −18 meV when squeezed and by +21 meV when stretched, so dE/d ln V is 0.97 eV and dE/dP is −26.9 meV per GPa.", "The least direct gap changes by −11 meV when squeezed and by +19 meV when stretched. Those make no single slope. The squeezed side alone gives a dE/d ln V of 0.55 eV and the stretched side 0.96, and neither counts as a result.", "The integral of the spin density's size, which is 0.49 μB per atom, changes by +0.18% when squeezed and by −0.07% when stretched, so d ln m/d ln V is −0.06.", "A slope of under 1 eV in the volume is within the method's error, so even its sign is unsure.", "The remaining notes are on the crystal's structure and ground state.", "Without a U, the gap in r²SCAN of a compound with moments on an open d shell can be several times too narrow."]}, "run_times": {"this_property": ["r²SCAN relaxation in a fixed cell, 7 runs (20 atoms, 120 k-points, spin-polarised): from 17 s (1 step) to 67 s (6 steps) on 16 vCPUs (AMD EPYC), summing to 5.2 min.", "r²SCAN single point with band energies, 3 runs (20 atoms, 120 k-points, spin-polarised): from 27 s to 39 s (both of those: bands at 54 k-points) on 16 vCPUs (AMD EPYC), summing to 1.7 min.", "Together these used 1.8 vCPU-hours."]}}